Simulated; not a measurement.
{"formula": "KCu3S2", "space_group": "C2/m", "property": "phonon spectrum", "method": {"name": "harmonic phonons by finite displacements in r²SCAN", "program": "The DFT code for the forces and phonopy 4.13 for the interpolation, with our own scripts for the force constants and sums", "known_error": "In our tests of r²SCAN on insulators without moments, the highest optical frequency at Γ, without any longitudinal shift, was typically 1.3% from the measured one (91 crystals) and the entropy at 298 K 1.2% (62), with nine in ten within about 6 and 4%, but one soft polar mode was 30% too low."}, "notes": ["The force constants are from frozen waves at 6 distinct wavevectors, on a superlattice that is at least 7 Å across.", "The LO–TO splitting is from Born charges and ε∞ found by perturbation theory with r²SCAN.", "On a superlattice under 10 Å across the displacements may be off by 5% or more, since it has few of the long waves on which they rest.", "The sums over the modes are given whether or not the crystal survives to each temperature, and leave out anharmonicity and thermal expansion.", "An instability between the calculated wavevectors could be missed, as could a weak one to a uniform strain.", "The Debye temperature is that of a Debye spectrum with the same mean frequency, and can lie far from the usual one, which rests on the sound waves.", "The dispersion's lines are in the reciprocal axes of the conventional cell, and run from Γ up to the wave that doubles the primitive cell. A point with * is interpolated, which is least sure for the lowest branches, and can make a real mode imaginary. At ζ = 0 the longitudinal modes have their shift for that direction. On a superlattice under 10 Å across, a low mode with * can be off by half or more, as one was in our test of HfVGe.", "Wavevectors q are in the reciprocal axes of the conventional cell.", "The remaining notes are on the crystal's structure and ground state.", "A real form can lie above another if it is made at high pressure or temperature. DFT can also misrank two forms, as r²SCAN puts rutile above anatase, and hcp Co above bcc.", "r²SCAN puts Cu's and Ag's filled d levels too high, so such a compound's gap is typically 0.6 to 1.1 eV too narrow, and can close."], "structure": {"cell": {"a": 14.52, "b": 3.869, "c": 8.246, "beta": 113.04}, "sites": [["K", "4i", 0.1338, 0, 0.0434], ["Cu", "4i", 0.0649, 0, 0.4115], ["Cu", "4i", 0.31, 0, 0.5799], ["Cu", "4i", 0.4061, 0, 0.3614], ["S", "4i", 0.1935, 0, 0.691], ["S", "4i", 0.4774, 0, 0.7589]], "relaxed_in": "r²SCAN", "starting_structure": "a measured one from the Crystallography Open Database"}, "values": {"has_imaginary_modes": false, "highest_frequency_cm-1": 328, "optical_frequencies_at_gamma_cm-1": [50, 54, 55, 58, 73, 78, 82, 89, 93, 95, 99, 100, 104, 115, 118, 119, 120, 129, 140, 141, 147, 180, 202, 227, 233, 245, 248, 263, 270, 292, 293, 318, 325], "frequencies_at_zone_boundary_cm-1": {"q = (1, 0, 1/2)": [27, 37, 46, 49, 54, 65, 67, 76, 86, 87, 95, 96, 97, 98, 106, 114, 116, 116, 119, 119, 124, 139, 141, 146, 179, 199, 221, 232, 241, 251, 263, 277, 290, 297, 320, 328], "q = (0, 0, 1/2)": [34, 36, 53, 53, 54, 58, 61, 62, 66, 84, 87, 87, 93, 104, 108, 109, 111, 113, 117, 121, 128, 141, 148, 158, 176, 202, 236, 240, 247, 251, 269, 271, 293, 296, 318, 325], "q = (1, 0, 0)": [39, 46, 52, 54, 55, 64, 68, 71, 80, 84, 87, 91, 108, 108, 110, 110, 111, 118, 119, 120, 122, 130, 139, 149, 179, 197, 226, 230, 240, 252, 267, 274, 295, 299, 319, 327], "q = (1/2, 1/2, 0)": [39, 40, 60, 62, 69, 73, 80, 87, 89, 95, 96, 102, 103, 110, 112, 114, 118, 121, 125, 127, 131, 137, 141, 148, 237, 243, 248, 260, 274, 276, 280, 282, 297, 300, 316, 317], "q = (1/2, 1/2, 1/2)": [40, 40, 60, 61, 66, 74, 79, 88, 88, 90, 97, 102, 105, 109, 114, 116, 117, 118, 125, 128, 134, 137, 141, 148, 239, 241, 251, 257, 272, 278, 281, 281, 299, 300, 316, 316]}, "dispersion_cm-1": {"(ζ, 0, 0)": {"ζ = 0": [0, 0, 0, 50, 54, 55, 58, 73, 78, 82, 89, 93, 98, 99, 100, 104, 115, 118, 120, 120, 129, 140, 144, 147, 180, 202, 230, 233, 245, 248, 269, 270, 293, 301, 319, 325], "ζ = 1/2*": [26, 29, 52, 52, 53, 56, 64, 71, 76, 86, 90, 91, 98, 101, 103, 109, 115, 116, 120, 122, 125, 137, 143, 147, 179, 200, 228, 231, 242, 250, 269, 272, 294, 301, 318, 326], "ζ = 1": [39, 46, 52, 54, 55, 64, 68, 71, 80, 84, 87, 91, 108, 108, 110, 110, 111, 118, 119, 120, 122, 130, 139, 149, 179, 197, 226, 230, 240, 252, 267, 274, 295, 299, 319, 327]}, "(0, ζ, 0)": {"ζ = 0": [0, 0, 0, 50, 55, 58, 60, 73, 78, 82, 89, 93, 95, 99, 100, 105, 115, 118, 119, 120, 129, 140, 141, 147, 202, 221, 227, 233, 245, 250, 263, 270, 291, 293, 318, 325], "ζ = 1/2*": [37, 45, 57, 60, 68, 75, 82, 86, 88, 93, 95, 101, 106, 107, 114, 115, 116, 121, 127, 128, 130, 137, 140, 148, 237, 243, 248, 259, 273, 278, 280, 281, 298, 300, 316, 317], "ζ = 1": [39, 46, 52, 54, 55, 64, 68, 71, 80, 84, 87, 91, 108, 108, 110, 110, 111, 118, 119, 120, 122, 130, 139, 149, 179, 197, 226, 230, 240, 252, 267, 274, 295, 299, 319, 327]}, "(0, 0, ζ)": {"ζ = 0": [0, 0, 0, 50, 54, 55, 59, 73, 78, 82, 89, 93, 96, 99, 100, 104, 115, 118, 119, 120, 129, 140, 147, 162, 180, 202, 233, 245, 248, 255, 266, 270, 292, 293, 318, 325], "ζ = 1/4*": [21, 23, 40, 52, 54, 55, 59, 69, 70, 83, 88, 91, 94, 102, 102, 109, 114, 116, 119, 120, 128, 141, 147, 160, 178, 202, 234, 242, 247, 253, 267, 270, 292, 295, 318, 325], "ζ = 1/2": [34, 36, 53, 53, 54, 58, 61, 62, 66, 84, 87, 87, 93, 104, 108, 109, 111, 113, 117, 121, 128, 141, 148, 158, 176, 202, 236, 240, 247, 251, 269, 271, 293, 296, 318, 325]}}, "density_of_states": {"bin_width_cm-1": 20, "percent_of_modes": [0, 3, 8, 11, 11, 17, 13, 4, 0, 1, 2, 5, 7, 7, 6, 4, 2]}, "mean_frequency_cm-1": 153, "mean_frequency_by_element_cm-1": {"K": 117, "Cu": 112, "S": 234}, "debye_temperature_of_the_mean_frequency_K": 294, "widest_gap_cm-1": 14, "branch_groups": [{"branches": 24, "range_cm-1": [0, 162], "kinetic_energy_percent": {"Cu": 65, "K": 25}}, {"branches": 10, "range_cm-1": [176, 303], "kinetic_energy_percent": {"S": 80, "Cu": 19}}, {"branches": 2, "range_cm-1": [314, 328], "kinetic_energy_percent": {"S": 81, "Cu": 19}}], "zero_point_energy_meV_per_atom": 28.5, "vibrational_free_energy_meV_per_atom": {"50 K": 28, "100 K": 22, "200 K": 0, "298 K": -34, "600 K": -181, "1000 K": -435}, "vibrational_entropy_J_per_K_mol_atoms": {"50 K": 5.5, "100 K": 14.7, "200 K": 28.4, "298 K": 37.5, "600 K": 54.4, "1000 K": 67.0}, "isochoric_heat_capacity_J_per_K_mol_atoms": {"50 K": 9.5, "100 K": 16.8, "200 K": 22.1, "298 K": 23.5, "600 K": 24.6, "1000 K": 24.8}, "isochoric_specific_heat_at_298_K_J_per_g_K": 0.481, "mean_on_site_force_constant_N_per_m": {"K": 33, "Cu": 64, "S": 115}, "rms_displacement_along_one_axis_at_298_K_Å": {"K": 0.135, "Cu": 0.144, "S": 0.114}, "rms_displacement_along_one_axis_at_0_K_Å": {"K": 0.063, "Cu": 0.056, "S": 0.055}, "rms_displacement_by_axis_at_298_K_Å": {"K": {"a": 0.138, "b": 0.134, "c": 0.138}, "Cu": {"a": 0.144, "b": 0.143, "c": 0.139}, "S": {"a": 0.104, "b": 0.116, "c": 0.124}}}, "ground_state": {"method": "r²SCAN", "program": "dft", "energy_above_hull_meV_per_atom": 23, "magnetic_order": "none"}, "notes_on_the_results": {"notes": ["The optical frequencies at Γ are without the shift of the longitudinal modes, which takes none above the highest.", "The zone's boundary is listed only where a wave doubles the cell. The softest mode there has 72% of its kinetic energy on Cu and 18% on S, and moves the atoms mostly along b. Cu moves furthest.", "The remaining notes are on the crystal's structure and ground state.", "The crystal lies 23 meV per atom above another structure of this formula, one built by analogy with a form of CsCu₃S₂, in space group P-3m1."]}, "run_times": {"this_property": ["r²SCAN single point, 97 runs: from 12 s (12 atoms, 288 k-points) to 91 s (24 atoms, 144 k-points) on 16 vCPUs, summing to 58 min.", "r²SCAN DFPT permittivity and Born charges with their ground state (12 atoms, 108 k-points, 450-point k-mesh for the density and further k-points of its own for the field's response): 3.0 min on 16 vCPUs (AMD EPYC).", "phonopy, phonon spectrum and thermal properties from given force constants (12 atoms): 3 s on 4 vCPUs (AMD EPYC).", "phonopy, phonon density of states from given force constants (12 atoms): 2 s on 4 vCPUs (AMD EPYC).", "phonopy, phonon dispersion from given force constants (12 atoms): 2 s on 4 vCPUs (AMD EPYC).", "Together these used 16 vCPU-hours."]}}